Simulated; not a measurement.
{"formula": "K2CeYSe4", "space_group": "P2/m", "property": "effective masses", "method": {"name": "r²SCAN+rVV10 without spin–orbit coupling or phonons, as the bare bands' conductivity masses, averaged over each edge's carriers at 300 K", "program": "The DFT code and BoltzTraP2 26.3.1", "known_error": "We have no test on magnets or on bands as narrow as its holes', whose masses depend strongly on the functional, and whose real carriers often hop as small polarons."}, "notes": ["A carrier's mass is the harmonic mean over directions.", "The distance to the next band is the least at one k-point, among the states within 0.1 eV of the edge.", "A density-of-states mass is that of one band with both spins which would hold as many carriers.", "The moments are held in their order, which a real crystal may have lost at 300 K. Another order, even of nearly the same energy, can halve or double a heavy mass.", "Values are capped at 50 mₑ. A heavier mass is only rough, and the interpolation's noise can make it far too light.", "Coordinates of k are in the reciprocal axes of the conventional cell.", "The remaining notes are on the crystal's structure and ground state.", "r²SCAN leaves the 4f electron of trivalent Ce at the Fermi level, which can make an insulator a metal. A partly filled 4f shell has several states in r²SCAN, and a calculation can end in one that is up to 0.1 eV per atom above the lowest.", "r²SCAN+rVV10 can choose the wrong magnetic order, or give one to a crystal that really has none."], "caution": "Some of these results are doubtful; see the notes after them.", "values": {"electron_mass_mₑ": 2.1, "electron_masses_by_direction_mₑ": {"along b": 1.9, "at 7° from [101]": 2.0, "at 3° from [10−1]": 2.4}, "electron_density_of_states_mass_mₑ": 1.3, "effective_density_of_conduction_states_at_300_K_per_cm3": 3.9e+19, "conduction_bottom_at": "zone-boundary point k = (0.5, 0.5, −0.5)", "distance_to_the_next_conduction_band_of_its_spin_eV": 0.0, "distance_to_the_conduction_bottom_of_the_other_spin_eV": 0.08, "hole_mass_mₑ": "over 50", "hole_masses_by_direction_mₑ": {"along b": 25, "at 7° from c": "over 50", "at 7° from the normal to the bc plane": "over 50"}, "hole_density_of_states_mass_mₑ": 16, "effective_density_of_valence_states_at_300_K_per_cm3": 1.5e+21, "valence_top_at": "zone-boundary point k = (0, 0.5, 0)", "distance_to_the_next_valence_band_of_its_spin_eV": 1.5, "distance_to_the_valence_top_of_the_other_spin_eV": 1.51}, "structure": {"cell": {"a": 7.403, "b": 4.272, "c": 7.942, "beta": 108.06}, "sites": [["K", "1a", 0, 0, 0], ["K", "1e", 0.5, 0.5, 0], ["Ce", "1f", 0, 0.5, 0.5], ["Y", "1g", 0.5, 0, 0.5], ["Se", "2m", 0.2462, 0, 0.7125], ["Se", "2n", 0.2716, 0.5, 0.2909]], "relaxed_in": "r²SCAN+rVV10", "starting_structure": "a calculated one from the Alexandria database"}, "ground_state": {"method": "r²SCAN+rVV10", "program": "dft", "energy_above_hull_meV_per_atom": 6, "magnetic_order": "ferromagnetic", "kind_of_order_is_decided_in_this_method": false}, "notes_on_the_results": {"notes": ["The valence band comes within 0.02 eV of its top at the zone-boundary point k = (0.5, 0.5, −0.5) too.", "Holes, whose edge lies at the zone-boundary point k = (0, 0.5, 0): 24.6 mₑ along b, 1300 at 7° from c and 3300 at 7° from the normal to the bc plane, with a harmonic mean of 72. Their band comes within 0.02 eV of that edge at the zone-boundary point k = (0.5, 0.5, −0.5), where the gap counts as direct. Their density-of-states mass, that of one band with both spins which would hold as many carriers as all their valleys do, is 15.6 mₑ. At the edge's own wavevector, the next band of its spin lies 2.10 eV lower. Among the states within 0.1 eV of the edge, that vertical distance falls to about 1.50 eV. The other spin's edge lies about 1.51 eV lower.", "HSE06 puts the valence top at Γ, so the holes' masses may differ from these.", "The gap of these bands, 0.86 eV, is well under HSE06's, 2.81, so their edges may be other states than the real ones, or have other shapes.", "The conduction band may be cerium's 4f, which r²SCAN misplaces.", "The remaining notes are on the crystal's structure and ground state.", "The magnetic order is undecided, since the lowest states are too close to rank with confidence.", "The gap depends on the order: in r²SCAN+rVV10 and on the same k-points, another state, with opposed spins and no net moment, has a gap that is 0.07 eV wider.", "Beside the open 4f shell of trivalent Ce, the gap in r²SCAN+rVV10 usually opens at the 4f levels, and one of this size was typically a third of HSE06's in our tests."]}, "run_times": {"this_property": ["r²SCAN+rVV10 single point with band energies, 5 runs (8 atoms, 168 k-points, spin-polarised): from 53 s (bands at 289 k-points) to 2.9 min (bands at 320 k-points) on 16 vCPUs, summing to 8.0 min.", "BoltzTraP2, band interpolation and Boltzmann transport (8 atoms, 8 bands, 578 irreducible k-points): 7 s on 4 vCPUs (Intel Xeon).", "Together these used 2.1 vCPU-hours."]}}